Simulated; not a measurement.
{"formula": "HfAl3", "space_group": "I4/mmm", "property": "optical response and colour of a metal", "method": {"name": "r²SCAN", "program": "our DFT code", "known_error": "In our tests on 21 metals, its reflectance near 633 nm missed the measured one by 4 percentage points in the median, but by 19 to 28 in copper, TiN and AuAl₂, and in an earlier test by 38 in VN."}, "notes": ["The spectrum is that of independent particles, without local fields or spin–orbit coupling. The free electrons' damping isn't calculated, but taken as 0.1 eV. The transitions between bands are smeared by 0.1 eV, and their lifetimes, which would smooth peaks and dips, are left out.", "A reflectance is a flat surface's at normal incidence, and the colour is that of its mirror reflection in daylight. They and ε are means over polarisations. The film is free-standing and has that mean ε, and the sunlight is AM1.5G. The sphere is far smaller than the wavelength, and a value for a range is a mean over photon energy.", "The lowest plasmon is taken as the first energy at which ε₁ rises through zero with an ε₂ under 2, or under 5 if that zero is sharp. The strongest peak of energy loss can lie far higher. Over 8 eV ε₁ often grazes zero, so the plasmon can be many eV wide, and another zero could have counted. Its energy hasn't been tested against measurement."], "caution": "The crystal's structure or ground state is in some doubt; see the notes after the results.", "structure": {"cell": {"a": 3.975, "c": 17.073}, "sites": [["Hf", "4e", 0, 0, 0.1193], ["Al", "4c", 0, 0.5, 0], ["Al", "4d", 0, 0.5, 0.25], ["Al", "4e", 0, 0, 0.375]], "relaxed_in": "r²SCAN", "starting_structure": "a calculated one from the Materials Project"}, "values": {"unscreened_plasma_energy_of_free_electrons_eV": 4.67, "least_unscreened_plasma_energy_over_polarisations_eV": 3.67, "polarisation_of_plasmon_and_onset": "across c", "lowest_plasmon_eV": 16.71, "interband_onset_eV": null, "reflectance_percent": {"450 nm": 57, "550 nm": 59, "633 nm": 61, "650 nm": 61}, "permittivity_at_633_nm": {"ε1": 1.3, "ε2": 33}, "interband_ε2": {"0.5 eV": 19, "0.75 eV": 20, "1 eV": 29, "1.25 eV": 30, "1.5 eV": 30, "2 eV": 32, "3 eV": 18, "5 eV": 12}, "colour_CIELAB": {"L*": 81, "a*": 1, "b*": 2, "C*": 2}, "sunlight_absorbed_by_an_opaque_piece_percent": 41, "daylight_through_a_10_nm_film_percent": 15, "width_of_hyperbolic_range_eV": 0.0, "absorption_of_a_small_sphere_in_water_um2_per_um3": {"400 to 700 nm": 11, "700 to 1350 nm": 3.9}, "mean_interband_ε2_from_800_to_2500_nm": 26}, "ground_state": {"method": "r²SCAN", "program": "our DFT code", "energy_above_hull_meV_per_atom": 0, "magnetic_order": "none"}, "notes_on_the_results": {"notes": ["The free electrons' plasma energy is 4.67 eV (5.1 across c and 3.7 along c). The plasmon is given for light polarised across c, where the crystal conducts best. That polarisation's ε₁ first rises through zero at 0.89 eV, but with an ε₂ of 19 that is too damped to count as a plasmon. The lowest zero that is sharp, or has little loss, is the plasmon at 16.71 eV.", "Up to 8 eV, the mean ε₂ of the transitions between bands has a local peak of 37 at 1.8 eV. For light polarised across c, the ε₂ of the transitions between bands is already over 1 at 0.3 eV, the lowest energy that is looked at, so no onset is given. A clear window, in which it stays under 1 just above the plasmon, is looked for only where the plasmon lies under 5 eV.", "At 633 nm, by axis, ε is 3.8 + 31i across c and −3.8 + 39i along c. Depending on the polarisation, it reflects 59% across c and 65% along c, a contrast of 7 points by the unrounded values.", "The absorption of a small sphere of it in water has no strong, clear peak between 0.5 and 5 eV, but rises to 41 μm² per μm³ by 5 eV. The sphere's plasmon needs ε₁ near −3.5 and a small ε₂.", "From 1.84 eV to 2.67 eV, ε₁ is negative for one polarisation and positive for another, and that is the widest of several such stretches. But to count as hyperbolic it has to be larger in size than ε₂ in both, and no such range is 0.05 eV wide. Within that stretch it comes nearest at 1.99 eV, where ε is 3.3 + 30i across c and −4.2 + 38i along c.", "The remaining notes are on the crystal's structure and ground state.", "Only estimates put some other structures of this formula higher, so one may still be lower. They rest partly on a stored DFT result in ABINIT's r²SCAN, shifted by a fit to the scale of our DFT code's r²SCAN, and partly on a structure that a learned potential relaxed, and DFT didn't."]}, "run_times": {"this_property": ["Our DFT code, r²SCAN single point with independent-particle optics (8 atoms, 512 k-points, 51 empty bands): 4.6 min on 4 vCPUs (AMD EPYC)."]}}